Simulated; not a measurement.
{"formula": "K2SbF5", "space_group": "Cmcm", "property": "Seebeck coefficient against doping and temperature", "of": {"carriers": "electrons"}, "method": {"name": "Boltzmann equation at a constant relaxation time, on HSE06's bands with spin–orbit coupling, as our own script fitted them to its levels and r²SCAN's", "program": "The DFT code and BoltzTraP2 26.3.1", "known_error": "In our only tests with gaps over 1 eV in r²SCAN, on three oxides and TiCoSb, whose gaps reach 2.2 eV, it fell short of all 14 measured coefficients, typically by a third."}, "notes": ["BoltzTraP2 interpolated the bands from 131 k-points that symmetry leaves distinct, and misses further points near the edges by about 1 meV.", "Each mass is that of one parabolic band with as many electrons and the same conductivity or Seebeck coefficient.", "The values without an axis are for grains of all orientations side by side.", "While one sign of carrier conducts, the coefficient depends on how the relaxation time changes with energy, and not on its length. The second set of values has scattering in proportion to the density of states, which in doped crystals missed measurements by more, nearly always falling short, and sometimes had the wrong sign.", "Doping only moves the Fermi level in the static crystal's bands, which is crude at 10²¹ per cm³. Phonon drag and polarons are left out, and whether the crystal can be so doped or so heated isn't calculated.", "The remaining notes are on the crystal's structure and ground state.", "The gap of a halide in r²SCAN is typically 25 to 35% too narrow, by our tests."], "caution": "Some of these results are doubtful; see the notes after them.", "values": {"net_doping_per_cm3": [1e+18, 1e+19, 1e+20, 1e+21], "seebeck_coefficient_microvolt_per_K": {"300 K": [-565, -368, -181, -66], "600 K": [-674, -476, -284, -132], "900 K": [-745, -547, -352, -178]}, "seebeck_coefficient_with_scattering_by_density_of_states_microvolt_per_K": {"300 K": [-505, -308, -123, -2], "600 K": [-599, -401, -208, -64], "900 K": [-671, -473, -279, -123]}, "seebeck_coefficient_by_axis_microvolt_per_K": {"a": {"300 K": [-571, -374, -189, -60], "600 K": [-670, -472, -278, -109], "900 K": [-727, -528, -332, -151]}, "b": {"300 K": [-568, -371, -184, -46], "600 K": [-657, -459, -264, -88], "900 K": [-704, -506, -309, -121]}, "c": {"300 K": [-559, -362, -174, -82], "600 K": [-684, -487, -296, -162], "900 K": [-770, -572, -378, -207]}}, "conductivity_over_relaxation_time_1e18_per_ohm_m_s": {"300 K": [0.023, 0.22, 2.1, 13], "600 K": [0.016, 0.16, 1.6, 12], "900 K": [0.013, 0.13, 1.3, 11]}, "conductivity_over_relaxation_time_by_axis_1e18_per_ohm_m_s": {"a": {"300 K": [0.02, 0.2, 1.9, 13], "600 K": [0.015, 0.15, 1.4, 10], "900 K": [0.011, 0.11, 1.1, 8.8]}, "b": {"300 K": [0.015, 0.15, 1.4, 8.9], "600 K": [0.011, 0.11, 1.0, 6.8], "900 K": [0.0075, 0.075, 0.72, 5.4]}, "c": {"300 K": [0.033, 0.32, 3.0, 17], "600 K": [0.023, 0.23, 2.2, 18], "900 K": [0.02, 0.2, 2.0, 19]}}, "fermi_level_above_the_conduction_band_bottom_eV": {"300 K": [-0.11, -0.05, 0.02, 0.15], "600 K": [-0.28, -0.16, -0.04, 0.12], "900 K": [-0.48, -0.31, -0.12, 0.09]}, "conductivity_mass_in_electron_masses": {"300 K": [1.2, 1.3, 1.3, 2.2], "600 K": [1.7, 1.7, 1.8, 2.4], "900 K": [2.2, 2.2, 2.2, 2.6]}, "seebeck_mass_in_electron_masses": {"300 K": [1.7, 1.7, 1.7, 2.3], "600 K": [2.0, 2.0, 2.1, 2.5], "900 K": [2.3, 2.3, 2.4, 2.6]}, "highest_power_factor_over_relaxation_time_1e10_W_per_m_K2_s": {"300 K": 7.0, "600 K": 20, "900 K": 35}, "doping_at_that_power_factor_per_cm3": {"300 K": 1e+20, "600 K": 1e+21, "900 K": 1e+21}, "seebeck_coefficient_at_that_power_factor_microvolt_per_K": {"300 K": -156, "600 K": -132, "900 K": -178}, "gap_of_these_bands_eV": 6.05}, "structure": {"cell": {"a": 6.225, "b": 13.275, "c": 6.55}, "sites": [["K", "4c", 0, 0.0612, 0.25], ["K", "4c", 0, 0.7441, 0.25], ["Sb", "4c", 0, 0.411, 0.25], ["F", "4c", 0, 0.2635, 0.25], ["F", "16h", 0.238, 0.381, 0.0337]], "relaxed_in": "r²SCAN", "starting_structure": "a measured one from the Crystallography Open Database"}, "ground_state": {"method": "r²SCAN", "program": "dft", "energy_above_hull_meV_per_atom": 0, "magnetic_order": "none"}, "notes_on_the_results": {"notes": ["The bands are r²SCAN's, corrected by a fit to HSE06's own levels at 38 k-points. Near the edges the fit misses a point that is left out of it by about 1 meV, on average.", "The bands have a gap of 6.05 eV, against a gap of 5.26 eV in r²SCAN with spin–orbit coupling.", "Within 0.3 eV of their bottom, the conduction bands have minima at a point near k = (0, 1, 0.2) (2 valleys), at the zone-boundary point k = (0.5, 0.5, 0) (one valley, 0.18 eV higher), at the zone-boundary point k = (0.5, 0.5, 0) (one valley, 0.26 eV higher) and at the zone-boundary point k = (0, 1, 0) (one valley, 0.30 eV higher). Here k is in the reciprocal axes of the conventional cell. Valleys with a barrier of under 15 meV between them count as one.", "The highest power factor is sought among the dopings of 10¹⁷ to 10²¹ per cm³ that give the coefficient the carriers' own sign, and leave the Fermi level within 0.5 eV of the gap. At 600 and 900 K it is still rising at one of those limits."]}, "run_times": {"this_property": ["r²SCAN+SOC single point with band energies, 5 runs (16 atoms, 36 k-points): from 10 s (bands at 4 k-points) to 38 s (bands at 69 k-points) on 16 vCPUs (AMD EPYC), summing to 1.9 min.", "Gaussian-process model of a hybrid's correction to the bands, 3 runs: 1 to 2 s each on 4 vCPUs (Intel Xeon), summing to 4 s.", "HSE06+SOC single point with band energies, 3 runs (16 atoms, 3×3×3 k-mesh, light settings): from 65 s to 67 s (both of those: bands at 9 k-points) on 32 vCPUs (AMD EPYC), summing to 3.3 min.", "BoltzTraP2, band interpolation and Boltzmann transport (16 atoms, 6 bands, 131 irreducible k-points): 3 s on 4 vCPUs (Intel Xeon).", "BoltzTraP2, band interpolation and search for valleys (16 atoms, 6 bands, 131 irreducible k-points): 2 s on 4 vCPUs (Intel Xeon).", "Together these used 2.3 vCPU-hours."]}}